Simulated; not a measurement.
{"formula": "IrCuIn2", "space_group": "Amm2", "property": "relaxed structure and formation energy", "method": {"name": "r²SCAN", "program": "dft", "known_error": "On alloys and other crystals with few anions or none in our tests, it missed measured formation enthalpies by 0.05 eV per atom and volumes by 1.5% on average. Its competing phases and elements may have used any of our builds. Put on one zero, their energies agreed within 0.13 meV per atom in nine of ten, but about one magnetic run in fifty ended in another state."}, "notes": ["A learned potential took the relaxation's first steps, and DFT finished it. No distortion of lower symmetry was looked for, except any that an order of spins or orbitals brings, so the crystal may be unstable against one.", "The values with spin–orbit coupling rest on a further run, with no atom moved. All the others leave it out.", "The hull is built from a list of measured and predicted phases of these elements, in the same method. Most of those were relaxed by a learned potential and then loosely by DFT, which in a few left the potential's cell as it was.", "In our tests the cohesive energies of 22 transition metals missed by 0.4 eV per atom on average, and a compound carries its elements' errors in proportion.", "The states at the Fermi level are averaged over about 0.1 eV.", "A label such as In1 counts that element's sites, in the structure's order.", "The formation energy is relative to fcc Ir, fcc Cu and tetragonal In."], "structure": {"cell": {"a": 4.276, "b": 3.185, "c": 10.168}, "sites": [["Ir", "2a", 0, 0, 0], ["Cu", "2b", 0.5, 0, 0.1505], ["In", "2a", 0, 0, 0.7268], ["In", "2b", 0.5, 0, 0.4209]], "relaxed_in": "r²SCAN", "before_relaxation": {"source": "a calculated one from the Alexandria database", "space_group": "Amm2", "cell": {"a": 4.307, "b": 3.241, "c": 10.266}, "sites": [["Ir", "2a", 0, 0, 0], ["Cu", "2b", 0.5, 0, 0.1511], ["In", "2a", 0, 0, 0.7269], ["In", "2b", 0.5, 0, 0.4219]]}}, "values": {"formation_energy_eV_per_atom": -0.09, "energy_above_hull_meV_per_atom": 121, "cohesive_energy_eV_per_atom": 4.04, "band_gap_eV": 0.0, "states_at_fermi_level_per_eV_per_atom": 0.44, "unenhanced_sommerfeld_coefficient_mJ_per_K2_per_mol_of_atoms": 1.03, "density_g_per_cm3": 11.64, "volume_Å3_per_atom": 17.31, "magnetic_order": "none", "formation_energy_with_spin_orbit_eV_per_atom": -0.08, "band_gap_with_spin_orbit_eV": 0.0, "states_at_fermi_level_with_spin_orbit_per_eV_per_atom": 0.43, "dimensions_of_bonding": 3, "is_polar": true, "nearest_neighbours_Å": {"Ir–Cu": 2.63, "Cu–In": 2.75}, "neighbours": {"Ir": "2 Cu at 2.63 Å, 7 In (5 at 2.78 and 2 at 2.80 Å) and 2 Ir at 3.19 Å", "Cu": "2 Ir at 2.63 Å, 7 In (1 at 2.75, 4 at 2.78 and 2 at 2.83 Å) and 2 Cu at 3.19 Å", "In1": "4 Cu at 2.78 Å, 3 Ir (1 at 2.78 and 2 at 2.80 Å) and 6 In (2 at 3.19 and 4 at 3.32 Å)", "In2": "3 Cu (1 at 2.75 and 2 at 2.83 Å), 4 Ir at 2.78 Å and 6 In (2 at 3.19 and 4 at 3.32 Å)"}, "lowest_mixture_of_other_formulas": [{"formula": "IrIn2", "space_group": "Fm-3m", "share_of_atoms": 0.75, "formation_energy_eV_per_atom": -0.282, "structure_is_from": "Alexandria"}, {"formula": "Cu", "share_of_atoms": 0.25}], "energy_above_that_mixture_meV_per_atom": 121}, "notes_on_the_results": {"notes": ["Another structure of this formula, one built by analogy with a form of IrCuAl₂, in space group Cmme, lies 10 meV per atom above the crystal.", "No lower state came from starting with parallel or opposed spins."]}, "run_times": {"relaxation_and_ground_state": ["The learned potential PET-MAD, first guess at the structure, which DFT may not use (4 atoms): 18 s on 4 vCPUs (Intel Xeon).", "r²SCAN single point, 10 runs: from 5 s (4 atoms, 480 k-points, light settings) to 22 s (8 atoms, 240 k-points, spin-polarised, light settings) on 4 vCPUs (AMD EPYC), summing to 2.2 min.", "r²SCAN single point (8 atoms, 270 k-points, spin-polarised, light settings): 13 s on 16 vCPUs (AMD EPYC).", "r²SCAN relaxation (4 atoms, 560 k-points, 5 steps): 22 s on 4 vCPUs (AMD EPYC).", "r²SCAN relaxation (4 atoms, 2,940 k-points, 6 steps): 21 s on 16 vCPUs (AMD EPYC).", "r²SCAN single point with band energies (4 atoms, 648 k-points, bands at 490 k-points): 17 s on 4 vCPUs (AMD EPYC).", "r²SCAN single point with density of states (4 atoms, 1,944 k-points): 27 s on 4 vCPUs (AMD EPYC).", "r²SCAN+SOC single point with density of states (4 atoms, 1,944 k-points): 27 s on 16 vCPUs (AMD EPYC).", "Together these used 31 vCPU-minutes."]}}